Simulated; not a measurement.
{"formula": "Na2CuF5", "space_group": "Imm2", "property": "effective masses", "method": {"name": "r²SCAN without spin–orbit coupling or phonons, as the bare bands' conductivity masses, averaged over each edge's carriers at 300 K", "program": "The DFT code and BoltzTraP2 26.3.1", "known_error": "We have no test on magnets or on bands as narrow as its holes', whose masses depend strongly on the functional, and whose real carriers often hop as small polarons."}, "notes": ["A carrier's mass is the harmonic mean over directions.", "The distance to the next band is the least at one k-point, among the states within 0.1 eV of the edge.", "The masses are averaged over magnetic domains.", "The moments are held in their order, which a real crystal may have lost at 300 K. Another order, even of nearly the same energy, can halve or double a heavy mass.", "Values are capped at 50 mₑ. A heavier mass is only rough, and the interpolation's noise can make it far too light.", "The remaining notes are on the crystal's structure and ground state.", "r²SCAN can choose the wrong magnetic order, or give one to a crystal that really has none."], "caution": "Some of these results are doubtful; see the notes after them.", "structure": {"cell": {"a": 3.787, "b": 8.217, "c": 7.525}, "sites": [["Na", "4d", 0, 0.2691, 0], ["Cu", "2a", 0, 0, 0.2956], ["F", "2a", 0, 0, 0.0496], ["F", "2a", 0, 0, 0.5433], ["F", "2b", 0, 0.5, 0.8053], ["F", "4d", 0, 0.2283, 0.3031]], "relaxed_in": "r²SCAN", "starting_structure": "a calculated one from the Alexandria database"}, "values": {"electron_mass_mₑ": 2.9, "electron_masses_by_direction_mₑ": {"along a": 1.0, "along b": 42, "along c": "over 50"}, "electron_density_of_states_mass_mₑ": 7.2, "effective_density_of_conduction_states_at_300_K_per_cm3": 4.9e+20, "distance_to_the_next_conduction_band_of_its_spin_eV": 0.71, "hole_mass_mₑ": 18, "hole_masses_by_direction_mₑ": {"along b": 13, "along c": 14, "along a": 50}, "hole_density_of_states_mass_mₑ": 13, "effective_density_of_valence_states_at_300_K_per_cm3": 1.2e+21, "distance_to_the_next_valence_band_of_its_spin_eV": 0.67}, "ground_state": {"method": "r²SCAN", "program": "dft", "energy_above_hull_meV_per_atom": 60, "magnetic_order": "antiferromagnetic"}, "notes_on_the_results": {"notes": ["Electrons: 1.02 mₑ along a, 42.4 along b and 58 along c, with a harmonic mean of 2.93. Their density-of-states mass, with all bands and valleys, is 7.23 mₑ. At the edge's own wavevector, the next band of its spin lies 0.94 eV higher. Among the states within 0.1 eV of the edge, that vertical distance falls to about 0.71 eV.", "The gap of these bands, 1.28 eV, is well under HSE06's, 3.53, but HSE06 can overstate the gaps of such compounds, so either may be the nearer.", "The magnetic cell is twice as large as the crystal's primitive cell. That folds the bands, so the next band can be the same one, brought from another wavevector.", "The remaining notes are on the crystal's structure and ground state.", "Started from a learned potential's guess instead, DFT relaxes the crystal into another form, with space group Immm and 14.41 Å³ per atom, which is 11 meV per atom lower, and which the energy above the hull doesn't count.", "Without a U, the gap in r²SCAN of a compound with moments on an open d shell can be several times too narrow."]}, "run_times": {"this_property": ["r²SCAN single point with band energies, 5 runs (16 atoms, 175 k-points, spin-polarised): from 26 s (bands at 70 k-points) to 1.8 min (bands at 320 k-points) on 16 vCPUs (Intel Xeon), summing to 6.7 min.", "BoltzTraP2, band interpolation and Boltzmann transport (16 atoms, 4 bands, 596 irreducible k-points): 6 s on 4 vCPUs (AMD EPYC).", "Together these used 1.8 vCPU-hours."]}}